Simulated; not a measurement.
{"step": "CoH(PF3)4* → Co(PF3)4* + H*", "covered_by": "Cl*, 10 in the cell, or 6.4 a nm²", "face": "CoSi(100)", "about": "Part of a network of reactions for the thermal atomic layer deposition of CoSi on itself. The slab was cut from the crystal at rev-vdW-DF2's lattice (a = 4.419 Å), and is 7.5 Å thick, with its lowest 50% of atoms held and Co and Si outermost. In rev-vdW-DF2 it had the lowest surface energy, by only 1 to 3%, of 29 endings of 6 low-index faces that aren't polar, each in its smallest cell, at chemical potentials midway between those of the film's equilibria with its two neighbouring solids. In rev-vdW-DF2's tests of this slab with Cl, CO and an adatom, a finer k-mesh than the energies' moved an energy of adsorption by up to 0.008 eV (0.5%), a wider cell (where the site was the same) by 0.005 eV (0.3%), and more held layers by 0.01 eV (0.7%), where the percentages are of those energies' mean size. The clean slab has no moment in rev-vdW-DF2, but r²SCAN+rVV10 has a magnetic state that is 20 meV an atom lower, which isn't used.", "method": "Plane-wave PAW DFT in our DFT code. rev-vdW-DF2 made the structures and vibrations, from starts that learned potentials proposed, and r²SCAN+rVV10, optB88-vdW and RPBE are single points on those structures. optB88-vdW is close kin to rev-vdW-DF2, so their agreement shows little. RPBE has no dispersion, so it binds large fragments too weakly, to the slab and to each other. A star marks what is adsorbed. Energies are electronic, with no zero-point energy unless they say so. PET-MAD ran with D3 dispersion. The slab is Co64Si64, with its lowest 64 atoms held, in a cell of 1.56 nm² by 27.5 Å, with a dipole correction. Its k-mesh is 2×2 shifted for structures and 2×2 shifted for energies, which are extrapolated from a Gaussian smearing of 0.2 eV. Each energy had a search for lower electronic states. rev-vdW-DF2's also tested for a magnet, and the other methods have spin only where it found one. In a bond or a structure the slab's atoms are marked (s) and the layer's (l), and z is from the slab's highest atom under the layer alone. Atoms count as bonded within 1.22 times the sum of their covalent radii plus 0.1 Å, and hollows of different stacking aren't told apart. Wavenumbers are with the slab held still, so by the reduced mass the stretch of a bond to one of its atoms is too low, by up to about half where that atom is much the lighter. The layer is held still too, so the stretch of a heavy atom's bond to one of its light atoms can be several times too low. The layer's copies are spectators, and whatever the equation names is added to them. Every structure has that same count, which stay whole on the slab but are arranged anew, and its energy is taken against the layer alone, as its own search arranged it, which needn't be the lowest way. What is added can squeeze the spectators into the rest of a small cell, which can cost more than on a wide face at this coverage. Only a metal atom that is added, bare or in a complex, may bond to spectators, and not if one of its ligands is their like. Any other bond to one counts as another species, and so as another step. Whether such a layer would form, or last at a process's temperature, isn't tested here. Each reactant and product is at its lowest found, in a cell of its own with the whole layer. But CoH(PF3)4* was sought by landing the free molecule, so a lower form may lie behind a barrier. A path may pass through such a form, and the values still count from the given one.", "the_layer_alone_in_rev-vdW-DF2": {"copies_by_their_bonds": {"Cl to 1 Co and 1 Si": 6, "Cl to 1 Co": 2, "Cl to 1 Si": 2}}, "search": "The learned potential PET-MAD began 18 scans and 40 guesses with the bonds half made, tried tops in 80 further arrangements of the spectators, and refined the lowest. DFT tried 2 of its lowest paths, and a lower one may exist. Moves between sites, of the spectators too, are taken to be faster than the step.", "known_errors": ["Against 15 barriers of small molecules on Ru, Rh, Ir and NiAl, derived from measurements (three are those of functionals that match molecular beams, one of them RPBE), the mean absolute error was 0.41 eV (46% of the mean size) in rev-vdW-DF2, 0.50 (55%) in r²SCAN+rVV10, 0.35 (39%) in optB88-vdW and 0.16 (18%) in RPBE. On average rev-vdW-DF2 put the 7 from the gas 0.56 eV (77%) too low, the 5 splittings on the surface 0.29 eV (31%) too low and the 3 recombinations 0.28 eV (22%) too high. In rev-vdW-DF2, 29 differences between them of over 0.2 eV (0.87 on average) were 58% off, and 86% had the right sign. So rev-vdW-DF2 missed our pass mark (0.2 eV and 25%, with differences under 50% off and 85% right in sign). RPBE met it. Trends between faces are barely tested. No measured case had a halogen, a precursor or a large ligand, or was on Mo or a silicide.", "In all 26 whole reactions that were checked against tabulated enthalpies (of metal halides, carbonyls and RuO₄), all four methods put the way from the gaseous precursor to the film too far uphill, by a mean 1.6 to 1.9 eV a molecule (47% to 57% of the mean size). Their spread doesn't show this error, and how it's shared among the steps is unknown.", "That check is of clean faces. Among spectators only two values were checked, water's binding among O on Ru and CO's barrier to burning among O on Rh (with 0.44 of a layer, against the measured 0.5), and the mean absolute error was 0.18 eV (20% of the mean size) in rev-vdW-DF2, 0.33 (37%) in r²SCAN+rVV10, 0.18 (21%) in optB88-vdW and 0.27 (30%) in RPBE. These are too few for a pass.", "A lower arrangement may exist. A fragment that is no step's reactant has seldom had such a start.", "Of 161 random states and tops on covered faces, a search twice as long from another seed found one lower by over 0.1 eV for 29 (18%), by 1.12 eV at most, and only a higher one for 25. It found one for 1 of the 2 that had none.", "In 14 random cases with no spin in the narrower cells, VASP's r²SCAN+rVV10 gave the saddles' heights over their two ends within 0.008 eV of this program's on average (1.0% of their mean size), and 0.04 eV at worst."], "outcome": "The top is a saddle that was converged on DFT's forces, with a negative curvature along its mode. DFT relaxations from its two sides gave the structures before and after it. Those could stop at 0.05 eV/Å, so either may be a shelf and no true minimum.", "top_above_the_reactants_eV": {"covered": {"rev-vdW-DF2": 1.2, "r²SCAN+rVV10": 1.21, "optB88-vdW": 1.06, "RPBE": 2.18, "range": "1.12 eV, 79% of their mean size (0.15 eV without RPBE)"}, "clean": {"rev-vdW-DF2": 0.28, "r²SCAN+rVV10": 0.32, "optB88-vdW": 0.26, "RPBE": 0.27}}, "top_above_the_free_molecule_eV": {"covered": {"rev-vdW-DF2": 0.7, "r²SCAN+rVV10": 0.61, "optB88-vdW": 0.32, "RPBE": 2.52, "range": "2.20 eV, 212% of their mean size (0.38 eV without RPBE)", "signs": "agree"}, "clean": {"rev-vdW-DF2": -0.44, "r²SCAN+rVV10": -0.51, "optB88-vdW": -0.69, "RPBE": 0.86}}, "rise_of_the_top_from_the_clean_face_eV": {"rev-vdW-DF2": 1.14, "r²SCAN+rVV10": 1.13, "optB88-vdW": 1.01, "RPBE": 1.66, "range": "0.65 eV, 53% of their mean size (0.13 eV without RPBE)", "signs": "agree"}, "rates": {"about": "By transition-state theory, at kT/h over the highest in free energy of the top and the two sides, with no tunnelling, diffusion or count of equivalent paths. Where two fragments meet, a constant is per site, and is to be multiplied by both coverages. The adsorbate's atoms vibrate harmonically on a rigid slab, with imaginary modes and those under 50 cm⁻¹ raised to that, which understates the entropy of what is loosely bound. They leave out the layer's own vibrations and the entropy of its arrangements. The products apart have no energy here, so no rise to them is counted.", "°C": [200, 300, 400], "forward": {"rev-vdW-DF2_zero_point_change_to_the_top_eV": -0.04, "rev-vdW-DF2_prefactor_over_the_top_at_300_°C_per_s": "2.7e+11", "log10_rate_constant_per_s": {"rev-vdW-DF2": [-1.0, 1.2, 2.7], "r²SCAN+rVV10": [-1.1, 1.1, 2.7], "optB88-vdW": [0.6, 2.5, 3.8], "RPBE": [-11.3, -7.4, -4.6], "range": [11.9, 9.9, 8.4], "range_without_RPBE": [1.7, 1.4, 1.1]}}, "from_the_gas": {"about": "Of an ideal gas that is trapped at every collision, and then either leaves or takes this step, on 15 sites a nm². It assumes a free way to where the path begins, which may be a ready hole in the layer, so the real chance may be orders of magnitude lower.", "collisions_per_site_and_s_at_10_Pa": [4000.0, 3600.0, 3300.0], "log10_chance_per_collision_if_the_way_in_is_free": {"rev-vdW-DF2": [-14.1, -12.6, -11.6], "r²SCAN+rVV10": [-13.2, -11.9, -11.0], "optB88-vdW": [-10.0, -9.3, -8.8], "RPBE": [-33.4, -28.6, -25.2], "range": [23.4, 19.3, 16.4], "range_without_RPBE": [4.1, 3.3, 2.8]}}}, "in_rev-vdW-DF2": {"apart": {"CoH(PF3)4*": "it lies clear of the slab"}, "along_the_path": {"before": {"eV_against_the_top_on_the_structures_mesh": -1.01, "parting_Co1–H18_Å": 1.49, "bonded": "it lies clear of the slab"}, "top": {"eV_against_the_top_on_the_structures_mesh": 0.0, "parting_Co1–H18_Å": 2.46, "bonded": "H to 1 Si"}, "after": {"eV_against_the_top_on_the_structures_mesh": -0.37, "parting_Co1–H18_Å": 3.41, "bonded": "H to 1 Si; Co to a spectator's Cl"}}, "at_the_top": {"bonds_to_the_slab_Å": {"H18–Si(s)": [1.58]}, "own_bonds_Å": {"Co1–P3": 2.1, "F2–P3": 1.58, "P3–F4": 1.58, "P3–F5": 1.58, "Co1–P7": 2.13, "F6–P7": 1.58, "P7–F8": 1.58, "P7–F9": 1.57, "Co1–P11": 2.1, "F10–P11": 1.58, "P11–F12": 1.59, "P11–F13": 1.58, "Co1–P15": 2.06, "F14–P15": 1.57, "P15–F16": 1.57, "P15–F17": 1.57}, "bader_charge_e": -0.44, "bader_charges_e": {"Co1": 0.11, "F2": -0.79, "P3": 2.34, "F4": -0.82, "F5": -0.79, "F6": -0.79, "P7": 2.38, "F8": -0.79, "F9": -0.8, "F10": -0.82, "P11": 2.33, "F12": -0.79, "F13": -0.79, "F14": -0.78, "P15": 2.43, "F16": -0.78, "F17": -0.78}, "work_function_eV": {"the_layer_alone": 6.02, "with_it": 5.94}, "wavenumbers_cm-1": "9i 22 26 31 35 41 47 58 61 66 82 84 96 101 112 169 175 180 193 197 202 204 210 223 321 325 328 339 345 352 354 360 374 379 383 482 483 483 506 610 763 779 789 796 799 807 814 817 824 848 862 866 869 1436", "to_the_nearest_spectators_Å": ["F9–Cl(l) 2.93", "F10–Cl(l) 3.05", "P7–Cl(l) 3.15"], "structure_Å": "Co1 0.00 0.00 3.92; F2 -2.45 2.02 4.21; P3 -1.99 0.62 3.63; F4 -2.67 0.75 2.21; F5 -3.12 -0.24 4.31; F6 1.01 2.83 4.93; P7 1.50 1.46 4.32; F8 2.54 1.09 5.45; F9 2.52 2.02 3.28; F10 0.62 -2.69 2.14; P11 0.49 -2.01 3.57; F12 -0.51 -3.08 4.19; F13 1.81 -2.62 4.21; F14 -1.44 -1.27 6.40; P15 -0.28 -0.32 5.94; F16 -0.60 0.91 6.87; F17 0.88 -0.95 6.77; H18 0.21 -0.20 1.48; Si(s) 0.63 -0.05 -0.04; Cl(l) 4.90 2.51 1.64; Cl(l) -0.18 -5.59 1.65; Cl(l) -0.13 2.58 1.87"}}, "notes": ["The clean face's top is no saddle.", "In RPBE the reactant lies above the free molecule at this structure, so barriers and rates from that state mean little there."], "run_times": ["a search for a fragment's layers with the learned potential PET-MAD (152 atoms): 6,152 s on 16 vCPUs (AMD EPYC).", "anneals by molecular dynamics, and relaxations with a learned potential, and not DFT (138 atoms): 116 s on one shared H100.", "relaxations with a learned potential, and not DFT (138 atoms): 2 s on one shared H100.", "rev-vdW-DF2 relaxation of a slab in our DFT code, 4 runs (138 atoms): 131 to 196 s each on 16 vCPUs (AMD EPYC).", "rev-vdW-DF2 single point on a slab in our DFT code, with a search for lower electronic states, 4 runs (138 to 156 atoms): 87 to 2,686 s each on 16 vCPUs (AMD EPYC, Intel Xeon).", "a search for a fragment's poses with the learned potential PET-MAD (146 atoms): 1,573 s on 16 vCPUs (AMD EPYC).", "a search for a step's saddles with the learned potential PET-MAD, 2 runs (146 to 156 atoms): 2,931 to 3,005 s each on 16 vCPUs (AMD EPYC, Intel Xeon).", "a search for a fragment's poses among spectators with the learned potential PET-MAD (156 atoms): 2,223 s on 16 vCPUs (Intel Xeon).", "rev-vdW-DF2 search for a saddle and its ends in our DFT code, with the learned potential PET-MAD choosing the steps (156 atoms): 6,722 s on 16 vCPUs (AMD EPYC).", "r²SCAN+rVV10 single point on a slab in our DFT code, with a search for lower electronic states, 2 runs (138 to 156 atoms): 266 to 441 s each on 16 vCPUs (AMD EPYC).", "optB88-vdW single point on a slab in our DFT code, with a search for lower electronic states, 2 runs (138 to 156 atoms): 100 to 131 s each on 16 vCPUs (AMD EPYC, Intel Xeon).", "RPBE single point on a slab in our DFT code, with a search for lower electronic states, 2 runs (138 to 156 atoms): 53 to 64 s each on 16 vCPUs (AMD EPYC).", "rev-vdW-DF2 force constants of an adsorbate by finite differences in our DFT code, 3 runs (156 atoms): 1,658 to 2,731 s each on 16 vCPUs (AMD EPYC, Intel Xeon)."]}